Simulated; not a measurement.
{"formula": "Y6BiSe3S2", "space_group": "C2/m", "property": "electric field gradients and quadrupole couplings", "method": {"name": "r²SCAN", "program": "dft", "known_error": "In our tests on 74 crystals, 83 quadrupole couplings of various elements lay typically 10% from the measured ones, and within 25% four times in five, though small ones can be far off."}, "notes": ["The gradients are for atoms at rest. Vzz is the tensor's principal value of largest size. A coupling is the size of eQVzz/h, for the isotope's tabulated quadrupole moment Q (Stone, IAEA, INDC(NDS)-0833, 2021, and for Bi arXiv:2503.19488). A site's number counts its element's sites in the structure's order. The gradients are calculated with harder PAW data than usual, which can change the gradients at elements other than Bi by about a tenth.", "Spin–orbit coupling is left out, which can move the gradients at and beside Bi. In our tests it moved some heavy elements' by next to nothing, and Bi's in Bi₂Se₃ by over half."], "caution": "Some of these results are doubtful; see the notes after them.", "values": {"sites": {"Y1": {"Vzz_1e21_V_per_m2": -0.51, "asymmetry": 0.89}, "Y2": {"Vzz_1e21_V_per_m2": -3.93, "asymmetry": 0.16}, "Y3": {"Vzz_1e21_V_per_m2": 4.11, "asymmetry": 0.13}, "Bi": {"Vzz_1e21_V_per_m2": 4.43, "asymmetry": 0.04, "Vzz_axis": "towards a neighbouring Y", "isotope": "209Bi", "quadrupole_coupling_size_MHz": 45.2, "highest_NQR_line_MHz": 7.54}, "Se1": {"Vzz_1e21_V_per_m2": 5.18, "asymmetry": 0.67}, "Se2": {"Vzz_1e21_V_per_m2": -2.85, "asymmetry": 0.93}, "S": {"Vzz_1e21_V_per_m2": -0.96, "asymmetry": 0.03, "isotope": "33S", "quadrupole_coupling_size_MHz": 1.62, "highest_NQR_line_MHz": 0.808}}}, "structure": {"cell": {"a": 17.842, "b": 4.089, "c": 8.217, "beta": 103.47}, "sites": [["Y", "4i", 0.1733, 0, 0.5728], ["Y", "4i", 0.1745, 0, 0.111], ["Y", "4i", 0.49, 0, 0.7291], ["Bi", "2a", 0, 0, 0], ["Se", "2c", 0, 0, 0.5], ["Se", "4i", 0.3378, 0, 0.1668], ["S", "4i", 0.3314, 0, 0.6614]], "relaxed_in": "r²SCAN", "starting_structure": "a calculated one from the Alexandria database"}, "ground_state": {"method": "r²SCAN", "program": "dft", "energy_above_hull_meV_per_atom": 55, "magnetic_order": "none"}, "notes_on_the_results": {"notes": ["At Bi, a coarser mesh of k-points changes the gradient by 5%.", "By Löwdin's projections, Bi's p orbital along the axis of Vzz holds 1.33 electrons, and the two across it 1.32 each on average. These counts move charge from anions to cations, so they compare only between sites with like neighbours, and to about 0.03 electron. In our tests an imbalance of under 0.2 electron followed the gradient poorly.", "At Y1, Y2, Y3, Se1, Se2 and S, a coarser mesh of k-points may change the gradient by up to a quarter, or by 0.04 × 10²¹ V/m² where it is small.", "Where the asymmetry is near 1, Vzz's sign and axis say little."]}, "run_times": {"this_property": ["r²SCAN single point with electric field gradients, 2 runs (12 atoms, 800 eV cutoff): 32 s (288 k-points) and 62 s (756 k-points) on 16 vCPUs (AMD EPYC).", "r²SCAN single point (12 atoms, 288 k-points): 17 s on 16 vCPUs (AMD EPYC).", "Together these used 30 vCPU-minutes."]}}